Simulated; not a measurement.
{"formula": "Sc4Rh3Pd", "space_group": "R-3m", "property": "Bader charges", "method": {"name": "r²SCAN, with Bader's analysis of the density", "program": "our DFT code", "known_error": "In our tests on over 100 crystals, our DFT code's and VASP's mean charges of an element differed by 0.01 e in the median, and by about 0.3 e at most, in perchlorates, where our DFT code's match a calculation with all the electrons."}, "notes": ["A Bader charge is not an oxidation state: in a salt it's usually smaller, and in an alloy it also counts how the atoms share the space.", "Our own script averages the atoms' charges, and gives any maximum of the density on a bond between two like atoms of a non-metal or metalloid to those atoms.", "Electrons between the atoms, as in an electride, count as an atom's unless the density has a maximum there."], "values": {"mean_charges_e": {"Sc": 1.58, "Rh": -1.63, "Pd": -1.42}, "mean_basin_volumes_Å3": {"Sc": 10.3, "Rh": 23.6, "Pd": 22.8}}, "structure": {"cell": {"a": 4.571, "c": 22.367}, "sites": [["Sc", "6c", 0, 0, 0.1235], ["Sc", "6c", 0, 0, 0.3736], ["Rh", "3a", 0, 0, 0], ["Rh", "6c", 0, 0, 0.25], ["Pd", "3b", 0, 0, 0.5]], "relaxed_in": "r²SCAN", "starting_structure": "a calculated one from the Alexandria database"}, "ground_state": {"method": "r²SCAN", "program": "our DFT code", "energy_above_hull_meV_per_atom": 16, "magnetic_order": "none"}, "notes_on_the_results": {"notes": ["The remaining notes are on the crystal's structure and ground state.", "Another structure of this formula, one built by analogy with a form of Sc₄NiRh₃, in space group P4/mmm, lies 8 meV per atom below the crystal."]}, "run_times": {"this_property": ["Our DFT code, r²SCAN single point with Bader charges (8 atoms, 864 k-points): 24 s on 4 vCPUs (AMD EPYC)."]}}